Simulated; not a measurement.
{"material": "amorphous Ga₀.₆Sr₀.₄O₁.₃ on GaN", "family": "amorphous insulators on GaN and silicon carbide", "design": {"channel": "GaN", "host": "Ga", "guest": "Sr", "share": 0.4, "nitrogen": 0}, "what": "one periodic stack of amorphous Ga₀.₆Sr₀.₄O₁.₃ and GaN(0001), with two interfaces", "formula": "Ga150Sr20H18N120O74", "method": "Quenched from the melt with the learned potential PET-MAD, and partly relaxed in r²SCAN with the channel's inner planes held. The barriers use this stack's line-up, HSE06 edges for the channel, and dielectric-dependent PBE0 edges for the vibrating glass. The channel is two mirrored halves, whose backs are capped with hydrogen and face each other across a gap.", "check_against_measurements": {"summary": "Barriers for holes were compared with 18 photoemission values from three groups, mostly of simple oxides on GaN. A change of insulator within one group's values was 0.63 eV off, against 1.03 eV for predicting no change, but among the metal oxides alone it was hardly better than predicting no change. Barriers for electrons failed the same check (1.6 eV off, no better than no change), and oxynitrides, the interface's own dipole and the other properties are unchecked.", "properties": {"barrier for holes": {"bar": "missed, with an error in a change of 0.63 eV, where 0.5 was allowed and predicting no change gives 1.03", "least_change_taken_as_resolved": "0.65 eV"}}, "failed": {"barrier for electrons": "an error in a change of 1.63 eV, against a bar of 0.50 and 1.60 for predicting no change"}}, "known_limit": "Against 12 measured cases on GaN and SiC, ten of this method's conduction edges were within about 0.8 eV, as often high as low. MgO's was about 3 eV too low, and that of an oxide of Al and Ti 1.5 eV too high. So a change in the barrier for electrons between insulators was no better than predicting none.", "caveats": ["By our own rule, a cell is partly crystallised if its cations' strongest Bragg peak is over half a perfect crystal's. Glassy ones have 0.15 to 0.4 of it, and some lie between.", "The hybrid's gaps of these glasses can miss those of real films by about 2 eV either way. Silica's is 9.9 eV against a measured 8.9 (Afanas'ev and Stesmans, 2000), and MgO's barriers on GaN are 2.3 eV for holes and 0.1 for electrons, against a measured 1.2 and 2.8 (Supardan and colleagues, 2019)."], "against_photoemission": "This very pair wasn't compared. In the check's Ga₂O₃ on GaN, the insulator's conduction edge over the channel's valence edge is 0.38 eV below one group's measured value, and the barrier for holes is within 0.1 eV of one group's measured value. This design may miss by another amount.", "quench_ps": 13.8, "partly_crystallised": false, "strongest_bragg_peak_of_the_cations": 0.175, "barriers_ev": {"electrons": 1.076, "holes": 0.781}, "r2scan_gap_at_one_k_point_ev": 2.076, "largest_force_left_ev_angstrom": 0.048, "structure_from_learned_potential": {"lattice_angstrom": [[9.567, 5.524, 0.0], [-9.567, 5.524, 0.0], [0.0, 0.0, 48.572]], "sites_fractional": [["Ga", 0.9973, 0.4984, 0.58], ["Ga", 0.1634, 0.8283, 0.5767], ["Ga", 0.998, 0.9936, 0.5754], ["Ga", 0.1709, 0.332, 0.5772], ["Ga", 0.3243, 0.6566, 0.5771], ["Ga", 0.3326, 0.1608, 0.577], ["Ga", 0.4997, 0.4979, 0.5754], ["Ga", 0.6639, 0.8296, 0.5785], ["Ga", 0.4964, 0.9937, 0.5763], ["Ga", 0.6674, 0.333, 0.5802], ["Ga", 0.8311, 0.667, 0.5761], ["Ga", 0.8404, 0.1655, 0.5781], ["N", 0.1612, 0.6621, 0.5644], ["N", 0.3312, 0.9957, 0.5642], ["N", 0.1672, 0.1633, 0.5642], ["N", 0.3315, 0.4962, 0.5633], ["N", 0.495, 0.8268, 0.5644], ["N", 0.4999, 0.327, 0.5646], ["N", 0.6641, 0.666, 0.5634], ["N", 0.8309, 0.9953, 0.5643], ["N", 0.668, 0.1633, 0.5664], ["N", 0.8313, 0.4978, 0.5651], ["N", 0.0007, 0.8303, 0.5629], ["N", 0.0039, 0.3347, 0.5651], ["Ga", 0.1655, 0.6656, 0.5244], ["Ga", 0.3329, 0.9995, 0.5239], ["Ga", 0.1671, 0.1667, 0.524], ["Ga", 0.3329, 0.4996, 0.5236], ["Ga", 0.4996, 0.8321, 0.5243], ["Ga", 0.5007, 0.3322, 0.5244], ["Ga", 0.6665, 0.6673, 0.5238], ["Ga", 0.8323, 0.9992, 0.5242], ["Ga", 0.6673, 0.1669, 0.5251], ["Ga", 0.8333, 0.4993, 0.5248], ["Ga", 0.0002, 0.8328, 0.5234], ["Ga", 0.0008, 0.3342, 0.5247], ["N", 0.0, 0.5, 0.511], ["N", 0.1667, 0.8333, 0.511], ["N", 0.0, 0.0, 0.511], ["N", 0.1667, 0.3333, 0.511], ["N", 0.3333, 0.6667, 0.511], ["N", 0.3333, 0.1667, 0.511], ["N", 0.5, 0.5, 0.511], ["N", 0.6667, 0.8333, 0.511], ["N", 0.5, 0.0, 0.511], ["N", 0.6667, 0.3333, 0.511], ["N", 0.8333, 0.6667, 0.511], ["N", 0.8333, 0.1667, 0.511], ["Ga", 0.0, 0.5, 0.4707], ["Ga", 0.1667, 0.8333, 0.4707], ["Ga", 0.0, 0.0, 0.4707], ["Ga", 0.1667, 0.3333, 0.4707], ["Ga", 0.3333, 0.6667, 0.4707], ["Ga", 0.3333, 0.1667, 0.4707], ["Ga", 0.5, 0.5, 0.4707], ["Ga", 0.6667, 0.8333, 0.4707], ["Ga", 0.5, 0.0, 0.4707], ["Ga", 0.6667, 0.3333, 0.4707], ["Ga", 0.8333, 0.6667, 0.4707], ["Ga", 0.8333, 0.1667, 0.4707], ["N", 0.1667, 0.6667, 0.4575], ["N", 0.3333, 1.0, 0.4575], ["N", 0.1667, 0.1667, 0.4575], ["N", 0.3333, 0.5, 0.4575], ["N", 0.5, 0.8333, 0.4575], ["N", 0.5, 0.3333, 0.4575], ["N", 0.6667, 0.6667, 0.4575], ["N", 0.8333, 1.0, 0.4575], ["N", 0.6667, 0.1667, 0.4575], ["N", 0.8333, 0.5, 0.4575], ["N", 0.0, 0.8333, 0.4575], ["N", 1.0, 0.3333, 0.4575], ["Ga", 0.1667, 0.6667, 0.4172], ["Ga", 0.3333, 1.0, 0.4172], ["Ga", 0.1667, 0.1667, 0.4172], ["Ga", 0.3333, 0.5, 0.4172], ["Ga", 0.5, 0.8333, 0.4172], ["Ga", 0.5, 0.3333, 0.4172], ["Ga", 0.6667, 0.6667, 0.4172], ["Ga", 0.8333, 1.0, 0.4172], ["Ga", 0.6667, 0.1667, 0.4172], ["Ga", 0.8333, 0.5, 0.4172], ["Ga", 0.0, 0.8333, 0.4172], ["Ga", 1.0, 0.3333, 0.4172], ["N", 0.0, 0.5, 0.4041], ["N", 0.1667, 0.8333, 0.4041], ["N", 0.0, 0.0, 0.4041], ["N", 0.1667, 0.3333, 0.4041], ["N", 0.3333, 0.6667, 0.4041], ["N", 0.3333, 0.1667, 0.4041], ["N", 0.5, 0.5, 0.4041], ["N", 0.6667, 0.8333, 0.4041], ["N", 0.5, 0.0, 0.4041], ["N", 0.6667, 0.3333, 0.4041], ["N", 0.8333, 0.6667, 0.4041], ["N", 0.8333, 0.1667, 0.4041], ["Ga", 0.0, 0.5, 0.3638], ["Ga", 0.1667, 0.8333, 0.3638], ["Ga", 0.0, 0.0, 0.3638], ["Ga", 0.1667, 0.3333, 0.3638], ["Ga", 0.3333, 0.6667, 0.3638], ["Ga", 0.3333, 0.1667, 0.3638], ["Ga", 0.5, 0.5, 0.3638], ["Ga", 0.6667, 0.8333, 0.3638], ["Ga", 0.5, 0.0, 0.3638], ["Ga", 0.6667, 0.3333, 0.3638], ["Ga", 0.8333, 0.6667, 0.3638], ["Ga", 0.8333, 0.1667, 0.3638], ["N", 0.1667, 0.6667, 0.3506], ["N", 0.3333, 1.0, 0.3506], ["N", 0.1667, 0.1667, 0.3506], ["N", 0.3333, 0.5, 0.3506], ["N", 0.5, 0.8333, 0.3506], ["N", 0.5, 0.3333, 0.3506], ["N", 0.6667, 0.6667, 0.3506], ["N", 0.8333, 1.0, 0.3506], ["N", 0.6667, 0.1667, 0.3506], ["N", 0.8333, 0.5, 0.3506], ["N", 0.0, 0.8333, 0.3506], ["N", 1.0, 0.3333, 0.3506], ["H", 0.3333, 1.0, 0.3296], ["H", 0.1667, 0.1667, 0.3296], ["H", 0.3333, 0.5, 0.3296], ["H", 0.5, 0.8333, 0.3296], ["H", 0.6667, 0.6667, 0.3296], ["H", 0.6667, 0.1667, 0.3296], ["H", 0.8333, 0.5, 0.3296], ["H", 0.0, 0.8333, 0.3296], ["H", 1.0, 0.3333, 0.3296], ["Ga", 0.0072, 0.5033, 0.0081], ["Ga", 0.1716, 0.8343, 0.0001], ["Ga", 0.0014, 0.9983, 0.9992], ["Ga", 0.1723, 0.3409, 0.0011], ["Ga", 0.3415, 0.6702, 0.9993], ["Ga", 0.3308, 0.1708, 0.9987], ["Ga", 0.4999, 0.4964, 0.9976], ["Ga", 0.6688, 0.8368, 0.9995], ["Ga", 0.5091, 0.006, 0.997], ["Ga", 0.6699, 0.3353, 0.9973], ["Ga", 0.8384, 0.6701, 0.0083], ["Ga", 0.8381, 0.1682, 0.9993], ["N", 0.1741, 0.6692, 0.014], ["N", 0.3391, 0.0039, 0.0115], ["N", 0.1627, 0.1681, 0.0136], ["N", 0.3413, 0.5047, 0.0139], ["N", 0.5039, 0.8388, 0.013], ["N", 0.5043, 0.3351, 0.0125], ["N", 0.6683, 0.6665, 0.0122], ["N", 0.837, 0.0012, 0.0132], ["N", 0.6723, 0.1712, 0.0124], ["N", 0.838, 0.502, 0.014], ["N", 0.0058, 0.8355, 0.0146], ["N", 0.0005, 0.3337, 0.0143], ["Ga", 0.1703, 0.6693, 0.0544], ["Ga", 0.336, 0.0021, 0.0523], ["Ga", 0.1665, 0.1667, 0.0533], ["Ga", 0.3348, 0.5009, 0.0534], ["Ga", 0.5006, 0.8351, 0.0529], ["Ga", 0.5002, 0.3335, 0.0525], ["Ga", 0.6635, 0.6663, 0.0537], ["Ga", 0.8341, 0.0002, 0.053], ["Ga", 0.6668, 0.1666, 0.0525], ["Ga", 0.8316, 0.4976, 0.0551], ["Ga", 0.003, 0.8364, 0.0547], ["Ga", 0.9997, 0.3305, 0.0546], ["N", 0.0, 0.5, 0.0666], ["N", 0.1667, 0.8333, 0.0666], ["N", 0.0, 0.0, 0.0666], ["N", 0.1667, 0.3333, 0.0666], ["N", 0.3333, 0.6667, 0.0666], ["N", 0.3333, 0.1667, 0.0666], ["N", 0.5, 0.5, 0.0666], ["N", 0.6667, 0.8333, 0.0666], ["N", 0.5, 0.0, 0.0666], ["N", 0.6667, 0.3333, 0.0666], ["N", 0.8333, 0.6667, 0.0666], ["N", 0.8333, 0.1667, 0.0666], ["Ga", 0.0, 0.5, 0.1069], ["Ga", 0.1667, 0.8333, 0.1069], ["Ga", 0.0, 0.0, 0.1069], ["Ga", 0.1667, 0.3333, 0.1069], ["Ga", 0.3333, 0.6667, 0.1069], ["Ga", 0.3333, 0.1667, 0.1069], ["Ga", 0.5, 0.5, 0.1069], ["Ga", 0.6667, 0.8333, 0.1069], ["Ga", 0.5, 0.0, 0.1069], ["Ga", 0.6667, 0.3333, 0.1069], ["Ga", 0.8333, 0.6667, 0.1069], ["Ga", 0.8333, 0.1667, 0.1069], ["N", 0.1667, 0.6667, 0.1201], ["N", 0.3333, 1.0, 0.1201], ["N", 0.1667, 0.1667, 0.1201], ["N", 0.3333, 0.5, 0.1201], ["N", 0.5, 0.8333, 0.1201], ["N", 0.5, 0.3333, 0.1201], ["N", 0.6667, 0.6667, 0.1201], ["N", 0.8333, 1.0, 0.1201], ["N", 0.6667, 0.1667, 0.1201], ["N", 0.8333, 0.5, 0.1201], ["N", 0.0, 0.8333, 0.1201], ["N", 1.0, 0.3333, 0.1201], ["Ga", 0.1667, 0.6667, 0.1604], ["Ga", 0.3333, 1.0, 0.1604], ["Ga", 0.1667, 0.1667, 0.1604], ["Ga", 0.3333, 0.5, 0.1604], ["Ga", 0.5, 0.8333, 0.1604], ["Ga", 0.5, 0.3333, 0.1604], ["Ga", 0.6667, 0.6667, 0.1604], ["Ga", 0.8333, 1.0, 0.1604], ["Ga", 0.6667, 0.1667, 0.1604], ["Ga", 0.8333, 0.5, 0.1604], ["Ga", 0.0, 0.8333, 0.1604], ["Ga", 1.0, 0.3333, 0.1604], ["N", 0.0, 0.5, 0.1736], ["N", 0.1667, 0.8333, 0.1736], ["N", 0.0, 0.0, 0.1736], ["N", 0.1667, 0.3333, 0.1736], ["N", 0.3333, 0.6667, 0.1736], ["N", 0.3333, 0.1667, 0.1736], ["N", 0.5, 0.5, 0.1736], ["N", 0.6667, 0.8333, 0.1736], ["N", 0.5, 0.0, 0.1736], ["N", 0.6667, 0.3333, 0.1736], ["N", 0.8333, 0.6667, 0.1736], ["N", 0.8333, 0.1667, 0.1736], ["Ga", 0.0, 0.5, 0.2139], ["Ga", 0.1667, 0.8333, 0.2139], ["Ga", 0.0, 0.0, 0.2139], ["Ga", 0.1667, 0.3333, 0.2139], ["Ga", 0.3333, 0.6667, 0.2139], ["Ga", 0.3333, 0.1667, 0.2139], ["Ga", 0.5, 0.5, 0.2139], ["Ga", 0.6667, 0.8333, 0.2139], ["Ga", 0.5, 0.0, 0.2139], ["Ga", 0.6667, 0.3333, 0.2139], ["Ga", 0.8333, 0.6667, 0.2139], ["Ga", 0.8333, 0.1667, 0.2139], ["N", 0.1667, 0.6667, 0.2271], ["N", 0.3333, 1.0, 0.2271], ["N", 0.1667, 0.1667, 0.2271], ["N", 0.3333, 0.5, 0.2271], ["N", 0.5, 0.8333, 0.2271], ["N", 0.5, 0.3333, 0.2271], ["N", 0.6667, 0.6667, 0.2271], ["N", 0.8333, 1.0, 0.2271], ["N", 0.6667, 0.1667, 0.2271], ["N", 0.8333, 0.5, 0.2271], ["N", 0.0, 0.8333, 0.2271], ["N", 1.0, 0.3333, 0.2271], ["H", 0.3333, 1.0, 0.2481], ["H", 0.1667, 0.1667, 0.2481], ["H", 0.3333, 0.5, 0.2481], ["H", 0.5, 0.8333, 0.2481], ["H", 0.6667, 0.6667, 0.2481], ["H", 0.6667, 0.1667, 0.2481], ["H", 0.8333, 0.5, 0.2481], ["H", 0.0, 0.8333, 0.2481], ["H", 1.0, 0.3333, 0.2481], ["O", 0.2811, 0.9692, 0.7344], ["O", 0.444, 0.3949, 0.6626], ["O", 0.4122, 0.6196, 0.7527], ["Ga", 0.744, 0.759, 0.7236], ["O", 0.1923, 0.508, 0.857], ["Ga", 0.6541, 0.4994, 0.8818], ["O", 0.3023, 0.1875, 0.9631], ["O", 0.8546, 0.611, 0.6574], ["O", 0.1552, 0.8449, 0.6153], ["O", 0.2446, 0.7614, 0.7857], ["Ga", 0.0188, 0.1482, 0.629], ["O", 0.2812, 0.4659, 0.912], ["O", 0.9962, 0.9609, 0.9621], ["Sr", 0.5447, 0.2231, 0.8453], ["O", 0.4418, 0.3967, 0.7235], ["Ga", 0.8538, 0.0839, 0.7109], ["O", 0.8754, 0.8447, 0.847], ["O", 0.3537, 0.9412, 0.6668], ["O", 0.5422, 0.0184, 0.9587], ["O", 0.7972, 0.511, 0.9049], ["O", 0.7203, 0.9142, 0.7304], ["O", 0.0566, 0.149, 0.8913], ["O", 0.8321, 0.7028, 0.6125], ["Ga", 0.044, 0.641, 0.788], ["O", 0.6809, 0.847, 0.9623], ["O", 0.8243, 0.0547, 0.8531], ["O", 0.6373, 0.8314, 0.6161], ["Sr", 0.6354, 0.5304, 0.7988], ["Ga", 0.3634, 0.3269, 0.6293], ["Sr", 0.2998, 0.7865, 0.8394], ["Ga", 0.2348, 0.5824, 0.8916], ["Sr", 0.6419, 0.6396, 0.6474], ["O", 0.681, 0.3314, 0.618], ["Ga", 0.9535, 0.6657, 0.6895], ["O", 0.738, 0.6744, 0.7562], ["Ga", 0.2691, 0.1158, 0.8161], ["O", 0.5447, 0.8743, 0.8264], ["O", 0.6259, 0.6373, 0.8933], ["Ga", 0.7035, 0.0421, 0.824], ["Sr", 0.1155, 0.9695, 0.8761], ["O", 0.4926, 0.3286, 0.8837], ["Sr", 0.5637, 0.8463, 0.7723], ["O", 0.2564, 0.0124, 0.9182], ["O", 0.9298, 0.6962, 0.8037], ["Sr", 0.4541, 0.2362, 0.7582], ["Ga", 0.109, 0.9119, 0.9418], ["Ga", 0.4638, 0.7962, 0.6265], ["Ga", 0.4378, 0.2994, 0.6929], ["Ga", 0.9293, 0.0096, 0.8281], ["O", 0.7373, 0.0147, 0.6803], ["Ga", 0.3368, 0.5156, 0.9479], ["O", 0.8734, 0.2907, 0.8898], ["O", 0.1892, 0.3113, 0.6161], ["O", 0.0068, 0.6616, 0.7516], ["Ga", 0.9794, 0.6507, 0.8986], ["O", 0.2353, 0.0316, 0.7825], ["O", 0.0057, 0.9925, 0.6136], ["Ga", 0.8145, 0.5593, 0.7462], ["O", 0.6999, 0.4057, 0.7672], ["O", 0.0492, 0.8978, 0.6652], ["O", 0.3399, 0.1532, 0.6172], ["Ga", 0.8355, 0.4593, 0.6376], ["O", 0.0085, 0.0673, 0.7165], ["O", 0.8557, 0.1686, 0.9613], ["Ga", 0.883, 0.1336, 0.8883], ["O", 0.1675, 0.3885, 0.9654], ["O", 0.9758, 0.7986, 0.9153], ["O", 0.9931, 0.5001, 0.6177], ["Ga", 0.9885, 0.827, 0.631], ["Ga", 0.5879, 0.8616, 0.6957], ["Ga", 0.3808, 0.0189, 0.7021], ["O", 0.6984, 0.3687, 0.9612], ["O", 0.116, 0.6558, 0.6875], ["Ga", 0.7598, 0.3135, 0.7007], ["O", 0.9047, 0.7715, 0.7111], ["Sr", 0.7971, 0.2544, 0.7744], ["O", 0.4607, 0.9637, 0.6152], ["O", 0.119, 0.1249, 0.8315], ["O", 0.8386, 0.2344, 0.7234], ["Sr", 0.2667, 0.3388, 0.8673], ["O", 0.3785, 0.7641, 0.8865], ["O", 0.1029, 0.6021, 0.9131], ["O", 0.4927, 0.4852, 0.6123], ["O", 0.8222, 0.0162, 0.7987], ["O", 0.465, 0.7699, 0.6637], ["O", 0.5933, 0.6876, 0.6995], ["Sr", 0.4842, 0.2475, 0.9323], ["Sr", 0.9476, 0.4117, 0.8452], ["Sr", 0.6798, 0.1209, 0.6426], ["O", 0.308, 0.6437, 0.6149], ["Sr", 0.3382, 0.8397, 0.9309], ["O", 0.5522, 0.2126, 0.7014], ["Ga", 0.7017, 0.008, 0.9468], ["O", 0.3104, 0.0199, 0.8424], ["O", 0.8371, 0.3397, 0.666], ["Ga", 0.4253, 0.5537, 0.719], ["Sr", 0.1042, 0.1869, 0.9392], ["O", 0.739, 0.9951, 0.9105], ["O", 0.1492, 0.8013, 0.9636], ["Sr", 0.1752, 0.5742, 0.7429], ["O", 0.8191, 0.4956, 0.711], ["Ga", 0.3077, 0.739, 0.6854], ["Ga", 0.0949, 0.0605, 0.684], ["Sr", 0.6182, 0.8205, 0.873], ["Sr", 0.8944, 0.3856, 0.9338], ["O", 0.2832, 0.5581, 0.6987], ["Ga", 0.313, 0.9826, 0.6328], ["O", 0.727, 0.5189, 0.8453], ["O", 0.2837, 0.1236, 0.6915], ["Sr", 0.7333, 0.6905, 0.9363], ["O", 0.4282, 0.2927, 0.8103], ["O", 0.067, 0.1895, 0.6645], ["O", 0.0307, 0.6925, 0.8615], ["O", 0.4365, 0.8701, 0.7115], ["O", 0.8774, 0.1713, 0.6155], ["O", 0.0122, 0.4651, 0.7921], ["Ga", 0.3291, 0.9377, 0.7698], ["O", 0.4941, 0.5082, 0.9597], ["Ga", 0.8915, 0.6921, 0.8401], ["Sr", 0.0394, 0.9112, 0.7507], ["Sr", 0.1207, 0.4513, 0.6542], ["O", 0.3542, 0.6776, 0.962], ["O", 0.5187, 0.0455, 0.7723], ["O", 0.733, 0.2173, 0.8228]]}, "structure_after_r2scan": {"lattice_angstrom": [[9.567, 5.524, 0.0], [-9.567, 5.524, 0.0], [0.0, 0.0, 48.572]], "sites_fractional": [["Ga", 0.9959, 0.499, 0.58], ["Ga", 0.1606, 0.8285, 0.5771], ["Ga", 0.9971, 0.9939, 0.5758], ["Ga", 0.1692, 0.3324, 0.5771], ["Ga", 0.3235, 0.6571, 0.577], ["Ga", 0.3315, 0.1624, 0.5769], ["Ga", 0.499, 0.4989, 0.5753], ["Ga", 0.6627, 0.8301, 0.5787], ["Ga", 0.4945, 0.9948, 0.5764], ["Ga", 0.6667, 0.3349, 0.58], ["Ga", 0.8289, 0.6683, 0.576], ["Ga", 0.8386, 0.1658, 0.5779], ["N", 0.1602, 0.6632, 0.5645], ["N", 0.3291, 0.9961, 0.5643], ["N", 0.1659, 0.1639, 0.5641], ["N", 0.3303, 0.4965, 0.5632], ["N", 0.494, 0.8283, 0.5644], ["N", 0.4991, 0.328, 0.5644], ["N", 0.662, 0.6668, 0.5632], ["N", 0.83, 0.9957, 0.5644], ["N", 0.6666, 0.1643, 0.5664], ["N", 0.8308, 0.4995, 0.565], ["N", 0.9993, 0.8312, 0.5629], ["N", 0.0025, 0.3354, 0.5651], ["Ga", 0.1652, 0.6658, 0.5245], ["Ga", 0.3325, 0.9994, 0.524], ["Ga", 0.1668, 0.1667, 0.524], ["Ga", 0.3327, 0.4996, 0.5237], ["Ga", 0.4995, 0.8323, 0.5244], ["Ga", 0.5006, 0.3325, 0.5244], ["Ga", 0.6663, 0.6675, 0.5238], ["Ga", 0.8322, 0.9991, 0.5244], ["Ga", 0.6671, 0.167, 0.5251], ["Ga", 0.8333, 0.4997, 0.5249], ["Ga", 0.0001, 0.833, 0.5235], ["Ga", 0.0007, 0.3345, 0.5247], ["N", 0.0, 0.5, 0.511], ["N", 0.1667, 0.8333, 0.511], ["N", 0.0, 0.0, 0.511], ["N", 0.1667, 0.3333, 0.511], ["N", 0.3333, 0.6667, 0.511], ["N", 0.3333, 0.1667, 0.511], ["N", 0.5, 0.5, 0.511], ["N", 0.6667, 0.8333, 0.511], ["N", 0.5, 0.0, 0.511], ["N", 0.6667, 0.3333, 0.511], ["N", 0.8333, 0.6667, 0.511], ["N", 0.8333, 0.1667, 0.511], ["Ga", 0.0, 0.5, 0.4707], ["Ga", 0.1667, 0.8333, 0.4707], ["Ga", 0.0, 0.0, 0.4707], ["Ga", 0.1667, 0.3333, 0.4707], ["Ga", 0.3333, 0.6667, 0.4707], ["Ga", 0.3333, 0.1667, 0.4707], ["Ga", 0.5, 0.5, 0.4707], ["Ga", 0.6667, 0.8333, 0.4707], ["Ga", 0.5, 0.0, 0.4707], ["Ga", 0.6667, 0.3333, 0.4707], ["Ga", 0.8333, 0.6667, 0.4707], ["Ga", 0.8333, 0.1667, 0.4707], ["N", 0.1667, 0.6667, 0.4575], ["N", 0.3333, 1.0, 0.4575], ["N", 0.1667, 0.1667, 0.4575], ["N", 0.3333, 0.5, 0.4575], ["N", 0.5, 0.8333, 0.4575], ["N", 0.5, 0.3333, 0.4575], ["N", 0.6667, 0.6667, 0.4575], ["N", 0.8333, 1.0, 0.4575], ["N", 0.6667, 0.1667, 0.4575], ["N", 0.8333, 0.5, 0.4575], ["N", 0.0, 0.8333, 0.4575], ["N", 1.0, 0.3333, 0.4575], ["Ga", 0.1667, 0.6667, 0.4172], ["Ga", 0.3333, 1.0, 0.4172], ["Ga", 0.1667, 0.1667, 0.4172], ["Ga", 0.3333, 0.5, 0.4172], ["Ga", 0.5, 0.8333, 0.4172], ["Ga", 0.5, 0.3333, 0.4172], ["Ga", 0.6667, 0.6667, 0.4172], ["Ga", 0.8333, 1.0, 0.4172], ["Ga", 0.6667, 0.1667, 0.4172], ["Ga", 0.8333, 0.5, 0.4172], ["Ga", 0.0, 0.8333, 0.4172], ["Ga", 1.0, 0.3333, 0.4172], ["N", 0.0, 0.5, 0.4041], ["N", 0.1667, 0.8333, 0.4041], ["N", 0.0, 0.0, 0.4041], ["N", 0.1667, 0.3333, 0.4041], ["N", 0.3333, 0.6667, 0.4041], ["N", 0.3333, 0.1667, 0.4041], ["N", 0.5, 0.5, 0.4041], ["N", 0.6667, 0.8333, 0.4041], ["N", 0.5, 0.0, 0.4041], ["N", 0.6667, 0.3333, 0.4041], ["N", 0.8333, 0.6667, 0.4041], ["N", 0.8333, 0.1667, 0.4041], ["Ga", 0.0, 0.5, 0.3638], ["Ga", 0.1667, 0.8333, 0.3638], ["Ga", 0.0, 0.0, 0.3638], ["Ga", 0.1667, 0.3333, 0.3638], ["Ga", 0.3333, 0.6667, 0.3638], ["Ga", 0.3333, 0.1667, 0.3638], ["Ga", 0.5, 0.5, 0.3638], ["Ga", 0.6667, 0.8333, 0.3638], ["Ga", 0.5, 0.0, 0.3638], ["Ga", 0.6667, 0.3333, 0.3638], ["Ga", 0.8333, 0.6667, 0.3638], ["Ga", 0.8333, 0.1667, 0.3638], ["N", 0.1667, 0.6667, 0.3506], ["N", 0.3333, 1.0, 0.3506], ["N", 0.1667, 0.1667, 0.3506], ["N", 0.3333, 0.5, 0.3506], ["N", 0.5, 0.8333, 0.3506], ["N", 0.5, 0.3333, 0.3506], ["N", 0.6667, 0.6667, 0.3506], ["N", 0.8333, 1.0, 0.3506], ["N", 0.6667, 0.1667, 0.3506], ["N", 0.8333, 0.5, 0.3506], ["N", 0.0, 0.8333, 0.3506], ["N", 1.0, 0.3333, 0.3506], ["H", 0.3333, 1.0, 0.3296], ["H", 0.1667, 0.1667, 0.3296], ["H", 0.3333, 0.5, 0.3296], ["H", 0.5, 0.8333, 0.3296], ["H", 0.6667, 0.6667, 0.3296], ["H", 0.6667, 0.1667, 0.3296], ["H", 0.8333, 0.5, 0.3296], ["H", 0.0, 0.8333, 0.3296], ["H", 1.0, 0.3333, 0.3296], ["Ga", 0.0066, 0.5042, 0.0076], ["Ga", 0.1689, 0.8345, 0.0001], ["Ga", 0.9997, 0.999, 0.9994], ["Ga", 0.1705, 0.3415, 0.0012], ["Ga", 0.3402, 0.6712, 0.9992], ["Ga", 0.3288, 0.1716, 0.9986], ["Ga", 0.4971, 0.4967, 0.9974], ["Ga", 0.6677, 0.8382, 0.9993], ["Ga", 0.5061, 0.0062, 0.9974], ["Ga", 0.6673, 0.3354, 0.9974], ["Ga", 0.8373, 0.6704, 0.0078], ["Ga", 0.8363, 0.169, 0.9993], ["N", 0.1731, 0.6705, 0.014], ["N", 0.3367, 0.0042, 0.0116], ["N", 0.1613, 0.1689, 0.0136], ["N", 0.3396, 0.5057, 0.0139], ["N", 0.5027, 0.8393, 0.013], ["N", 0.5021, 0.3358, 0.0125], ["N", 0.6669, 0.6673, 0.0119], ["N", 0.8356, 0.0021, 0.0133], ["N", 0.6704, 0.1715, 0.0125], ["N", 0.8368, 0.5022, 0.0138], ["N", 0.0041, 0.8362, 0.0147], ["N", 0.9991, 0.3343, 0.0143], ["Ga", 0.1702, 0.6693, 0.0542], ["Ga", 0.3356, 0.002, 0.0522], ["Ga", 0.1662, 0.1668, 0.0532], ["Ga", 0.3346, 0.501, 0.0533], ["Ga", 0.5003, 0.8351, 0.0528], ["Ga", 0.4998, 0.3336, 0.0524], ["Ga", 0.6633, 0.6664, 0.0534], ["Ga", 0.8339, 0.0004, 0.053], ["Ga", 0.6665, 0.1667, 0.0524], ["Ga", 0.8315, 0.4978, 0.0548], ["Ga", 0.0027, 0.8363, 0.0546], ["Ga", 0.9995, 0.3307, 0.0544], ["N", 0.0, 0.5, 0.0666], ["N", 0.1667, 0.8333, 0.0666], ["N", 0.0, 0.0, 0.0666], ["N", 0.1667, 0.3333, 0.0666], ["N", 0.3333, 0.6667, 0.0666], ["N", 0.3333, 0.1667, 0.0666], ["N", 0.5, 0.5, 0.0666], ["N", 0.6667, 0.8333, 0.0666], ["N", 0.5, 0.0, 0.0666], ["N", 0.6667, 0.3333, 0.0666], ["N", 0.8333, 0.6667, 0.0666], ["N", 0.8333, 0.1667, 0.0666], ["Ga", 0.0, 0.5, 0.1069], ["Ga", 0.1667, 0.8333, 0.1069], ["Ga", 0.0, 0.0, 0.1069], ["Ga", 0.1667, 0.3333, 0.1069], ["Ga", 0.3333, 0.6667, 0.1069], ["Ga", 0.3333, 0.1667, 0.1069], ["Ga", 0.5, 0.5, 0.1069], ["Ga", 0.6667, 0.8333, 0.1069], ["Ga", 0.5, 0.0, 0.1069], ["Ga", 0.6667, 0.3333, 0.1069], ["Ga", 0.8333, 0.6667, 0.1069], ["Ga", 0.8333, 0.1667, 0.1069], ["N", 0.1667, 0.6667, 0.1201], ["N", 0.3333, 1.0, 0.1201], ["N", 0.1667, 0.1667, 0.1201], ["N", 0.3333, 0.5, 0.1201], ["N", 0.5, 0.8333, 0.1201], ["N", 0.5, 0.3333, 0.1201], ["N", 0.6667, 0.6667, 0.1201], ["N", 0.8333, 1.0, 0.1201], ["N", 0.6667, 0.1667, 0.1201], ["N", 0.8333, 0.5, 0.1201], ["N", 0.0, 0.8333, 0.1201], ["N", 1.0, 0.3333, 0.1201], ["Ga", 0.1667, 0.6667, 0.1604], ["Ga", 0.3333, 1.0, 0.1604], ["Ga", 0.1667, 0.1667, 0.1604], ["Ga", 0.3333, 0.5, 0.1604], ["Ga", 0.5, 0.8333, 0.1604], ["Ga", 0.5, 0.3333, 0.1604], ["Ga", 0.6667, 0.6667, 0.1604], ["Ga", 0.8333, 1.0, 0.1604], ["Ga", 0.6667, 0.1667, 0.1604], ["Ga", 0.8333, 0.5, 0.1604], ["Ga", 0.0, 0.8333, 0.1604], ["Ga", 1.0, 0.3333, 0.1604], ["N", 0.0, 0.5, 0.1736], ["N", 0.1667, 0.8333, 0.1736], ["N", 0.0, 0.0, 0.1736], ["N", 0.1667, 0.3333, 0.1736], ["N", 0.3333, 0.6667, 0.1736], ["N", 0.3333, 0.1667, 0.1736], ["N", 0.5, 0.5, 0.1736], ["N", 0.6667, 0.8333, 0.1736], ["N", 0.5, 0.0, 0.1736], ["N", 0.6667, 0.3333, 0.1736], ["N", 0.8333, 0.6667, 0.1736], ["N", 0.8333, 0.1667, 0.1736], ["Ga", 0.0, 0.5, 0.2139], ["Ga", 0.1667, 0.8333, 0.2139], ["Ga", 0.0, 0.0, 0.2139], ["Ga", 0.1667, 0.3333, 0.2139], ["Ga", 0.3333, 0.6667, 0.2139], ["Ga", 0.3333, 0.1667, 0.2139], ["Ga", 0.5, 0.5, 0.2139], ["Ga", 0.6667, 0.8333, 0.2139], ["Ga", 0.5, 0.0, 0.2139], ["Ga", 0.6667, 0.3333, 0.2139], ["Ga", 0.8333, 0.6667, 0.2139], ["Ga", 0.8333, 0.1667, 0.2139], ["N", 0.1667, 0.6667, 0.2271], ["N", 0.3333, 1.0, 0.2271], ["N", 0.1667, 0.1667, 0.2271], ["N", 0.3333, 0.5, 0.2271], ["N", 0.5, 0.8333, 0.2271], ["N", 0.5, 0.3333, 0.2271], ["N", 0.6667, 0.6667, 0.2271], ["N", 0.8333, 1.0, 0.2271], ["N", 0.6667, 0.1667, 0.2271], ["N", 0.8333, 0.5, 0.2271], ["N", 0.0, 0.8333, 0.2271], ["N", 1.0, 0.3333, 0.2271], ["H", 0.3333, 1.0, 0.2481], ["H", 0.1667, 0.1667, 0.2481], ["H", 0.3333, 0.5, 0.2481], ["H", 0.5, 0.8333, 0.2481], ["H", 0.6667, 0.6667, 0.2481], ["H", 0.6667, 0.1667, 0.2481], ["H", 0.8333, 0.5, 0.2481], ["H", 0.0, 0.8333, 0.2481], ["H", 1.0, 0.3333, 0.2481], ["O", 0.2577, 0.9706, 0.7348], ["O", 0.4355, 0.3993, 0.6625], ["O", 0.3887, 0.6307, 0.7507], ["Ga", 0.7205, 0.7632, 0.7243], ["O", 0.1814, 0.5109, 0.8568], ["Ga", 0.6368, 0.4995, 0.8825], ["O", 0.2997, 0.1893, 0.9633], ["O", 0.8618, 0.6247, 0.6558], ["O", 0.1491, 0.8452, 0.6157], ["O", 0.2175, 0.7653, 0.7861], ["Ga", 0.0152, 0.1485, 0.6289], ["O", 0.2701, 0.4691, 0.912], ["O", 0.9916, 0.9635, 0.9624], ["Sr", 0.5267, 0.225, 0.8452], ["O", 0.4206, 0.4034, 0.7232], ["Ga", 0.837, 0.0908, 0.7122], ["O", 0.8646, 0.8505, 0.8483], ["O", 0.331, 0.9427, 0.6673], ["O", 0.5344, 0.0196, 0.9591], ["O", 0.7817, 0.5092, 0.905], ["O", 0.7018, 0.921, 0.7312], ["O", 0.0422, 0.1463, 0.8918], ["O", 0.8246, 0.7111, 0.6117], ["Ga", 0.0182, 0.643, 0.7882], ["O", 0.6761, 0.85, 0.9621], ["O", 0.8073, 0.0571, 0.8538], ["O", 0.6321, 0.8326, 0.6162], ["Sr", 0.6189, 0.5332, 0.7994], ["Ga", 0.3604, 0.3295, 0.6291], ["Sr", 0.2834, 0.7888, 0.8391], ["Ga", 0.2224, 0.5844, 0.8915], ["Sr", 0.637, 0.6437, 0.6477], ["O", 0.6805, 0.3378, 0.6178], ["Ga", 0.9436, 0.6857, 0.6899], ["O", 0.7105, 0.6725, 0.7561], ["Ga", 0.2505, 0.1212, 0.8165], ["O", 0.5281, 0.8768, 0.8267], ["O", 0.6119, 0.6397, 0.8941], ["Ga", 0.6875, 0.0445, 0.8245], ["Sr", 0.1011, 0.969, 0.8763], ["O", 0.4763, 0.3283, 0.8844], ["Sr", 0.5397, 0.8508, 0.7723], ["O", 0.2442, 0.0106, 0.9184], ["O", 0.9026, 0.697, 0.804], ["Sr", 0.4304, 0.2414, 0.7586], ["Ga", 0.0973, 0.9078, 0.9417], ["Ga", 0.4593, 0.7999, 0.6265], ["Ga", 0.4219, 0.3045, 0.6934], ["Ga", 0.9131, 0.0129, 0.8289], ["O", 0.7255, 0.0212, 0.6809], ["Ga", 0.33, 0.5171, 0.9476], ["O", 0.8746, 0.2995, 0.8897], ["O", 0.1861, 0.312, 0.6159], ["O", 0.9791, 0.6627, 0.7518], ["Ga", 0.964, 0.6483, 0.8983], ["O", 0.2128, 0.0388, 0.7829], ["O", 0.007, 0.9946, 0.6139], ["Ga", 0.7883, 0.5598, 0.7454], ["O", 0.677, 0.4065, 0.7666], ["O", 0.0276, 0.8969, 0.6666], ["O", 0.3385, 0.1565, 0.6169], ["Ga", 0.8344, 0.4641, 0.638], ["O", 0.9938, 0.0771, 0.7173], ["O", 0.8506, 0.17, 0.9613], ["Ga", 0.8715, 0.1363, 0.8886], ["O", 0.1635, 0.3886, 0.9655], ["O", 0.963, 0.7965, 0.9155], ["O", 0.9903, 0.5008, 0.6178], ["Ga", 0.9805, 0.8232, 0.6321], ["Ga", 0.5724, 0.87, 0.696], ["Ga", 0.3625, 0.0236, 0.7028], ["O", 0.6925, 0.3709, 0.9613], ["O", 0.1042, 0.6741, 0.6918], ["Ga", 0.7433, 0.3219, 0.7009], ["O", 0.8825, 0.781, 0.7114], ["Sr", 0.778, 0.2603, 0.775], ["O", 0.4566, 0.9672, 0.6153], ["O", 0.1022, 0.1314, 0.8323], ["O", 0.82, 0.242, 0.7238], ["Sr", 0.2515, 0.3388, 0.8674], ["O", 0.3652, 0.7666, 0.8864], ["O", 0.0907, 0.6043, 0.9128], ["O", 0.4913, 0.487, 0.6122], ["O", 0.8067, 0.0188, 0.7994], ["O", 0.4541, 0.7848, 0.6636], ["O", 0.5751, 0.6946, 0.6992], ["Sr", 0.4779, 0.2439, 0.9321], ["Sr", 0.9354, 0.4148, 0.8449], ["Sr", 0.6782, 0.1271, 0.6425], ["O", 0.3069, 0.6444, 0.6147], ["Sr", 0.3303, 0.8412, 0.9309], ["O", 0.5354, 0.2181, 0.7017], ["Ga", 0.694, 0.0107, 0.9471], ["O", 0.2921, 0.0228, 0.8423], ["O", 0.8258, 0.3446, 0.6667], ["Ga", 0.4049, 0.5605, 0.718], ["Sr", 0.1004, 0.188, 0.939], ["O", 0.7209, 0.0028, 0.9102], ["O", 0.1391, 0.7988, 0.9638], ["Sr", 0.1555, 0.5919, 0.7401], ["O", 0.795, 0.5041, 0.7096], ["Ga", 0.2929, 0.7522, 0.6846], ["Ga", 0.0781, 0.0631, 0.6852], ["Sr", 0.6032, 0.8232, 0.8736], ["Sr", 0.8876, 0.3878, 0.9339], ["O", 0.2674, 0.5671, 0.6962], ["Ga", 0.308, 0.9858, 0.6324], ["O", 0.7077, 0.5222, 0.8461], ["O", 0.2676, 0.1287, 0.6917], ["Sr", 0.722, 0.6868, 0.9366], ["O", 0.4101, 0.2975, 0.811], ["O", 0.0573, 0.193, 0.6644], ["O", 0.0134, 0.6914, 0.8612], ["O", 0.421, 0.8792, 0.7114], ["O", 0.8741, 0.1718, 0.6153], ["O", 0.9862, 0.4685, 0.7935], ["Ga", 0.3042, 0.9422, 0.7705], ["O", 0.4871, 0.5093, 0.9597], ["Ga", 0.8726, 0.694, 0.8407], ["Sr", 0.0137, 0.9141, 0.7523], ["Sr", 0.1216, 0.4512, 0.6537], ["O", 0.3477, 0.679, 0.9619], ["O", 0.4934, 0.0481, 0.7731], ["O", 0.7161, 0.2194, 0.8233]]}, "definitions": "The barrier for holes is the channel's valence edge less the insulator's, and that for electrons is the insulator's conduction edge less the channel's. By our own rule, the glass's valence edge passes over one filled level for every 20 anions, which in oxides usually puts it 0.2 to 0.7 eV under the highest, and with nitrogen can put it further. Its conduction edge passes over up to as many empty levels that are spread over fewer than ten atoms.", "run_times": ["r²SCAN and HSE06 on the channel's crystal (4 atoms): 11 s on 16 vCPUs (Intel Xeon).", "melt, quench and vibrations of the glass with PET-MAD, 6 runs (115 atoms): 1,985 to 2,246 s each on 4 vCPUs (AMD EPYC).", "r²SCAN relaxation of the glass in the DFT code, 6 runs (115 atoms): 296 to 980 s each on 16 vCPUs (AMD EPYC, Intel Xeon).", "levels of the glass in the DFT code, once with HSE06 and twice with dielectric-dependent PBE0, 6 runs (115 atoms): 406 to 691 s each on 16 vCPUs (AMD EPYC, Intel Xeon).", "melt and quench of the insulator on the channel with PET-MAD, 10 runs (292 atoms): 521 to 1,755 s each on 16 vCPUs (AMD EPYC, Intel Xeon).", "r²SCAN relaxation of the stack in the DFT code, 10 runs (382 atoms): 406 to 912 s each on 16 vCPUs (Intel Xeon)."]}